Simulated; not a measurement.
{"formula": "RbY2CuS4", "space_group": "Cmcm", "property": "Seebeck coefficient against doping and temperature", "of": {"carriers": "electrons"}, "method": {"name": "Boltzmann equation at a constant relaxation time, on r²SCAN's bands with spin–orbit coupling", "program": "The DFT code and BoltzTraP2 26.3.1", "known_error": "In our only tests with gaps over 1 eV in r²SCAN, on three oxides and TiCoSb, whose gaps reach 2.2 eV, it fell short of all 14 measured coefficients, typically by a third. Our checks add no k-points between the lines that a note describes, so a value can occasionally be off by several times what they show, above all where many bands cross near an edge, as in a supercell."}, "notes": ["Each mass is that of one parabolic band with as many electrons and the same conductivity or Seebeck coefficient. Those are of the electrons alone, and count the undoped crystal's own among them.", "While one sign of carrier conducts, the coefficient depends on how the relaxation time changes with energy, and not on its length. The second set of values has scattering in proportion to the density of states, which in doped crystals missed measurements by more, nearly always falling short, and sometimes had the wrong sign.", "The highest power factor is sought among the dopings of 10¹⁷ to 10²¹ per cm³ that give the coefficient the carriers' own sign, and leave the Fermi level within 0.5 eV of the gap.", "Doping only moves the Fermi level in the static crystal's bands, which is crude at 10²¹ per cm³. Phonon drag and polarons are left out, and whether the crystal can be so doped or so heated isn't calculated.", "The remaining notes are on the crystal's structure and ground state.", "r²SCAN puts Cu's and Ag's filled d levels too high, so such a compound's gap is typically 0.6 to 1.1 eV too narrow, and can close."], "caution": "Some of these results are doubtful; see the notes after them.", "structure": {"cell": {"a": 3.975, "b": 13.706, "c": 13.747}, "sites": [["Rb", "4c", 0, 0.107, 0.25], ["Y", "8f", 0, 0.3656, 0.0618], ["Cu", "4c", 0, 0.8343, 0.25], ["S", "4a", 0, 0, 0], ["S", "4c", 0, 0.424, 0.25], ["S", "8f", 0, 0.2601, 0.6092]], "relaxed_in": "r²SCAN", "starting_structure": "a calculated one from the Materials Cloud three-dimensional crystals database, as copied in the data set Massive Atomic Diversity"}, "values": {"net_doping_per_cm3": [1e+18, 1e+19, 1e+20, 1e+21], "seebeck_coefficient_microvolt_per_K": {"300 K": [-483, -288, -118, -26], "600 K": [-576, -379, -192, -51], "900 K": [-622, -431, -238, -72]}, "seebeck_coefficient_with_scattering_by_density_of_states_microvolt_per_K": {"300 K": [-434, -241, -78, -11], "600 K": [-522, -326, -143, -33], "900 K": [-574, -379, -190, -56]}, "seebeck_coefficient_by_axis_microvolt_per_K": {"a": {"300 K": [-484, -289, -120, -30], "600 K": [-582, -385, -198, -59], "900 K": [-629, -439, -247, -82]}, "b": {"300 K": [-483, -288, -117, -11], "600 K": [-573, -375, -186, -22], "900 K": [-614, -418, -223, -34]}, "c": {"300 K": [-472, -276, -98, -1], "600 K": [-541, -343, -149, null], "900 K": [-565, -379, -182, null]}}, "conductivity_over_relaxation_time_1e18_per_ohm_m_s": {"300 K": [0.042, 0.41, 4.1, 33], "600 K": [0.04, 0.4, 3.9, 32], "900 K": [0.038, 0.38, 3.7, 31]}, "conductivity_over_relaxation_time_by_axis_1e18_per_ohm_m_s": {"a": {"300 K": [0.085, 0.85, 8.4, 78], "600 K": [0.084, 0.84, 8.3, 77], "900 K": [0.083, 0.82, 8.1, 75]}, "b": {"300 K": [0.028, 0.28, 2.7, 19], "600 K": [0.026, 0.26, 2.6, 17], "900 K": [0.024, 0.24, 2.3, 15]}, "c": {"300 K": [0.012, 0.12, 1.1, 2.5], "600 K": [0.0096, 0.095, 0.84, 2.5], "900 K": [0.0075, 0.073, 0.66, 2.4]}}, "undoped_seebeck_coefficient_microvolt_per_K": {"600 K": -530, "900 K": -419}, "undoped_seebeck_coefficient_with_scattering_by_density_of_states_microvolt_per_K": {"600 K": -875, "900 K": -651}, "undoped_seebeck_coefficient_by_axis_microvolt_per_K": {"a": {"600 K": -459, "900 K": -369}, "b": {"600 K": -1062, "900 K": -766}, "c": {"600 K": null, "900 K": null}}, "undoped_conductivity_over_relaxation_time_1e18_per_ohm_m_s": {"600 K": 5.3e-05, "900 K": 0.0052}, "undoped_conductivity_over_relaxation_time_by_axis_1e18_per_ohm_m_s": {"a": {"600 K": 0.00012, "900 K": 0.012}, "b": {"600 K": 2.7e-05, "900 K": 0.0026}, "c": {"600 K": 1.6e-05, "900 K": 0.0012}}, "undoped_carriers_of_each_sign_per_cm3": {"600 K": 980000000000000.0, "900 K": 1.1e+17}, "fermi_level_above_the_conduction_band_bottom_eV": {"300 K": [-0.08, -0.02, 0.08, 0.35], "600 K": [-0.22, -0.09, 0.05, 0.34], "900 K": [-0.37, -0.19, 0.0, 0.33]}, "conductivity_mass_in_electron_masses": {"300 K": [0.68, 0.68, 0.69, 0.86], "600 K": [0.71, 0.71, 0.72, 0.88], "900 K": [0.75, 0.75, 0.76, 0.91]}, "seebeck_mass_in_electron_masses": {"300 K": [0.92, 0.92, 0.95, 0.87], "600 K": [0.95, 0.95, 0.97, 0.86], "900 K": [0.95, 0.95, 0.95, 0.83]}, "highest_power_factor_over_relaxation_time_1e10_W_per_m_K2_s": {"300 K": 5.6, "600 K": 16, "900 K": 25}, "doping_at_that_power_factor_per_cm3": {"300 K": 9e+19, "600 K": 2e+20, "900 K": 3e+20}, "seebeck_coefficient_at_that_power_factor_microvolt_per_K": {"300 K": -122, "600 K": -138, "900 K": -155}, "gap_of_these_bands_eV": 1.21}, "ground_state": {"method": "r²SCAN", "program": "dft", "energy_above_hull_meV_per_atom": 0, "magnetic_order": "none"}, "notes_on_the_results": {"notes": ["The bands have a gap of 1.21 eV, against a gap of 1.22 eV without spin–orbit coupling.", "The sums count the calculated bands' states within 1.2 eV of the band edges, with BoltzTraP2's limit on the Fermi function's argument (fd._FD_XMAX) set to 60. For the second set, our script finds the mean squared velocity at each energy in bins of 0.005 meV, on up to eight randomly shifted k-meshes.", "BoltzTraP2 interpolated the bands from 488 k-points that symmetry leaves distinct, and misses further points near the edges by about 1 meV. The crystal's lattice planes lie up to 13.7 Å apart, so each k-point near a band edge was put on a line of 16 across the zone, at right angles to those planes. As a check, the sums were repeated with lines of half as many, and with a Fourier series that is smoother from one line to the next, each time with other random shifts. That changes the given tables of Seebeck coefficients and conductivities by 5% or less, with a coefficient's size taken as at least 86 μV/K and at most 500. Any that it changes by over 5%, or doesn't give, is null, as is an axis's coefficient wherever its conductivity is. So is any mass or power factor that rests on one, or itself changes by over 10%, or whose best doping isn't settled.", "The undoped values hang on the gap, and the coefficient above all on the assumption that electrons and holes have the same relaxation time. At 600 K they hold only for a perfect crystal, since a real one's defects can outnumber so few carriers. At 300 K so few carriers cross the gap that they aren't given.", "The values without an axis are for grains of all orientations side by side. It can conduct under 5% as well along c as it does at best, so the coefficient there is of little use, and a few carriers of the other sign can set it."]}, "run_times": {"this_property": ["r²SCAN+SOC single point with band energies, 3 runs (16 atoms, 24 k-points): from 20 s (bands at 28 k-points) to 50 s (bands at 96 k-points) on 16 vCPUs (AMD EPYC), summing to 1.8 min.", "r²SCAN+SOC single point with band energies, 2 runs (16 atoms, 24 k-points, bands at 165 k-points): 70 s to 2.7 min each on 16 vCPUs (Intel Xeon).", "BoltzTraP2, band interpolation and Boltzmann transport, 3 runs (16 atoms, 10 bands): from 16 s (260 irreducible k-points) to 25 s (488 irreducible k-points) on 4 vCPUs (AMD EPYC), summing to 65 s.", "Together these used 95 vCPU-minutes."]}}